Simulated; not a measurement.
{"material": "amorphous Ge₁₆In₁₂Te₇₂", "family": "selector and phase-change alloys", "design": {"base": "Te", "second": "In", "second_percent": 12, "third": "Ge", "third_percent": 16, "fourth": null, "fourth_percent": 0}, "nominal_atomic_percent": {"Ge": 16.0, "In": 12.0, "Te": 72.0}, "method": "One cell of this glass, which learned potentials quenched from the melt and DFT then relaxed. One cell's values scatter about the glass's. The melts were cooled under a load, which was chosen to bring six trial glasses near their measured densities. So fast a quench leaves more disorder than a real glass has, and the composition may really crystallise or unmix. VASP then calculated the cells in r²SCAN+rVV10 at one k-point, without spin. A cell counts as relaxed if no force is over 0.15 eV/Å. A learned potential proposes how the ions follow a strain or a field, and directions in which it slides are pinned. That can leave one cell's modulus a fifth too high. The moduli are Voigt's averages, an upper bound. Neighbours are counted within 0.4 Å of the sum of their covalent radii but not across four-membered rings, and their means are over the atoms. The mean bond length averages each kind of bond's median. The formation energy is from the elements' crystals and molecules, whose runs had their own cutoff and k-meshes, with no correction. The electrons' responses are plain r²SCAN's. The spectrum is of independent electrons on a finer mesh, with the empty bands raised by HSE06's shift. Tauc's line is fitted where α is 100,000 to 400,000 per cm. The index is at 1550 nm, from that spectrum alone. The index leaves out the defects' absorption, below the Tauc gap or under 0.25 eV in r²SCAN. A nearly gapless cell's index can be a fifth from the others'.", "check_against_measurements": {"summary": "Against measurements on chalcogenide films and glasses, this method's mean error, and its root-mean-square error in a change, were: density 3% low and 4% (32 cases, and 1 with no value); Young's modulus 14% low and 20% (32 cases); index 7% high and 11% (18 cases); dielectric constant κ 4% high and 24% (8 cases, and 2 with no value); Tauc gap 22% low and 29% (27 cases). Over amorphous materials of all sorts, they were 1% high and 2% for 50 bond lengths, and 1% high and 13% for 53 coordination numbers. Between like materials the Tauc gap did no better than predicting no change. There were too few cases to judge dielectric constant κ. No formation energy or thermal conductivity was compared.", "properties": {"density": {"bar": "met", "least_change_taken_as_resolved": "10%"}, "Young's modulus": {"bar": "missed, with an error in a change of 20%, against a bar of 13% and 44% for predicting no change", "least_change_taken_as_resolved": "22%"}, "refractive index": {"bar": "missed, with an error in a change of 11%, against a bar of 3.5% and 22% for predicting no change", "least_change_taken_as_resolved": "13%"}, "mean bond length": {"bar": "missed, with an error in a change of 2.7% among films, against a bar of 2% and 22% for predicting no change", "least_change_taken_as_resolved": "4%"}, "mean coordination number": {"bar": "missed, with an error in a change of 13% (15% among films), against a bar of 10% and 69% for predicting no change", "least_change_taken_as_resolved": "17%"}}, "failed": {"Tauc gap, between like materials": "an error in a change of 29%, against a bar of 9% and 24% for predicting no change"}}, "atoms_in_the_cell": {"Ge": 16, "In": 12, "Te": 72}, "density_g_per_cm3": 5.499, "youngs_modulus_gpa": 19.91, "mean_coordination": 2.92, "mean_bond_length_angstrom": 2.795, "formation_energy_ev_per_atom": -0.041, "refractive_index": 4.343, "tauc_gap_ev": 0.616, "bulk_modulus_gpa": 17.089, "shear_modulus_gpa": 7.624, "electronic_dielectric_constant": 16.351, "hse06_gap_between_levels_at_gamma_ev": 0.755, "failures": [], "structure_from_the_learned_potential": {"cubic_cell_side_angstrom": 15.091, "positions_angstrom": {"Ge": [[11.172, 7.303, 9.668], [10.862, 4.285, 2.078], [5.183, 14.345, 10.522], [6.338, 5.62, 7.675], [8.647, 12.494, 3.033], [9.541, 7.742, 12.585], [2.676, 8.297, 6.242], [5.988, 1.036, 6.578], [5.732, 10.645, 10.614], [2.999, 3.573, 7.139], [11.065, 10.937, 5.659], [2.725, 2.023, 10.305], [13.196, 3.852, 9.68], [1.451, 1.704, 4.933], [3.885, 8.344, 13.459], [6.302, 9.177, 7.034]], "In": [[10.54, 4.438, 12.256], [10.456, 10.655, 14.952], [4.311, 1.761, 14.198], [13.736, 12.535, 0.688], [9.004, 3.182, 5.083], [10.384, 14.923, 5.471], [1.621, 11.535, 11.695], [14.187, 9.771, 8.295], [13.209, 9.166, 2.568], [2.399, 13.714, 1.541], [2.723, 8.754, 2.713], [12.247, 0.979, 12.022]], "Te": [[12.118, 6.928, 12.187], [10.927, 2.587, 10.092], [8.765, 5.218, 3.235], [10.583, 13.872, 12.56], [11.384, 9.674, 8.484], [3.5, 10.923, 9.166], [5.194, 4.013, 5.777], [7.109, 14.497, 15.038], [5.235, 1.812, 11.446], [12.553, 5.78, 8.083], [11.632, 6.285, 0.574], [2.655, 13.656, 10.065], [12.648, 11.909, 11.762], [4.518, 5.043, 1.472], [3.442, 10.913, 13.75], [10.987, 13.479, 0.417], [5.835, 8.246, 11.754], [13.05, 3.707, 3.426], [1.548, 10.928, 1.1], [8.71, 6.848, 14.857], [3.313, 1.75, 3.104], [8.74, 6.421, 10.41], [14.65, 15.071, 4.371], [2.563, 3.786, 15.055], [14.467, 4.356, 11.989], [14.406, 5.371, 1.165], [0.084, 12.05, 7.069], [5.633, 10.888, 5.16], [2.867, 14.446, 13.975], [10.307, 2.107, 0.762], [14.706, 13.248, 13.105], [10.721, 13.694, 8.018], [0.348, 7.516, 7.117], [13.427, 14.156, 7.811], [4.253, 8.148, 8.342], [14.546, 0.338, 10.416], [5.645, 12.538, 1.801], [6.359, 12.678, 12.129], [11.398, 12.963, 3.62], [2.673, 0.939, 7.161], [0.084, 7.221, 3.089], [6.242, 4.919, 12.102], [1.029, 2.065, 12.511], [8.624, 4.199, 7.695], [1.952, 6.681, 13.034], [3.166, 4.563, 9.541], [10.943, 8.74, 4.11], [14.68, 11.499, 3.24], [0.793, 4.147, 5.738], [11.665, 2.39, 5.658], [1.367, 7.303, 10.396], [2.616, 10.661, 5.137], [8.16, 3.736, 13.746], [7.857, 0.666, 4.449], [8.402, 0.977, 12.728], [7.683, 10.335, 8.924], [8.435, 11.778, 5.622], [6.406, 13.872, 8.265], [14.856, 2.378, 8.368], [8.831, 9.861, 2.063], [12.432, 2.922, 14.09], [14.787, 9.529, 11.107], [4.962, 7.841, 0.776], [13.069, 9.669, 14.91], [9.411, 10.294, 12.352], [7.748, 1.609, 8.486], [3.765, 14.244, 3.934], [3.694, 6.727, 4.469], [7.716, 7.283, 6.042], [15.008, 0.118, 1.637], [6.242, 1.727, 1.122], [6.694, 10.582, 0.144]]}}, "structure_relaxed_by_dft": {"cubic_cell_side_angstrom": 15.243, "positions_angstrom": {"Ge": [[10.949, 7.387, 9.395], [10.96, 4.45, 1.904], [5.18, 14.397, 10.792], [6.435, 5.623, 7.627], [8.719, 12.411, 3.298], [9.611, 7.925, 12.575], [2.68, 8.49, 6.39], [5.993, 1.02, 6.617], [5.674, 10.744, 10.809], [3.132, 3.582, 7.162], [11.29, 10.855, 5.848], [3.045, 2.051, 10.233], [13.208, 4.067, 9.396], [1.512, 1.634, 5.018], [3.87, 8.241, 13.722], [6.411, 9.266, 7.16]], "In": [[10.519, 4.625, 12.057], [10.578, 10.825, 15.202], [4.142, 1.576, 14.422], [13.965, 12.661, 0.804], [9.077, 3.157, 4.999], [10.468, 15.072, 5.339], [1.611, 11.705, 12.108], [14.353, 10.039, 8.537], [13.357, 9.26, 2.76], [2.481, 13.612, 1.772], [2.719, 8.751, 2.844], [12.428, 1.224, 11.916]], "Te": [[12.099, 7.111, 11.937], [10.999, 2.675, 9.928], [8.769, 5.145, 3.093], [10.875, 14.258, 12.678], [11.521, 9.94, 8.632], [3.511, 11.018, 9.278], [5.309, 3.929, 5.757], [7.204, 14.552, 0.084], [5.276, 1.65, 11.715], [12.586, 6.015, 7.806], [11.664, 6.539, 0.457], [2.669, 13.679, 10.33], [12.862, 12.115, 12.045], [4.232, 4.969, 1.658], [3.447, 10.822, 14.087], [11.191, 13.64, 0.641], [5.78, 8.386, 11.968], [13.146, 3.846, 3.236], [1.497, 10.897, 1.232], [8.803, 6.874, 14.844], [3.334, 1.634, 3.13], [8.422, 6.366, 10.616], [14.698, 0.116, 4.364], [2.425, 3.7, 0.005], [14.379, 4.849, 11.629], [14.468, 5.606, 1.157], [15.19, 12.377, 7.26], [5.723, 10.988, 5.297], [2.93, 14.295, 14.355], [10.682, 2.32, 0.445], [14.907, 13.481, 13.373], [10.808, 13.921, 7.913], [0.267, 7.828, 7.135], [13.482, 14.497, 7.878], [4.329, 8.237, 8.428], [14.827, 0.565, 10.509], [5.758, 12.585, 1.862], [6.273, 12.72, 12.437], [11.454, 13.014, 3.538], [2.645, 0.944, 7.37], [0.103, 7.272, 3.21], [6.534, 4.93, 12.191], [1.332, 1.989, 12.248], [8.712, 4.18, 7.623], [2.072, 6.461, 13.059], [3.408, 4.594, 9.531], [11.155, 8.619, 4.332], [14.86, 11.575, 3.422], [0.884, 4.145, 5.78], [11.763, 2.38, 5.454], [1.564, 7.634, 10.631], [2.788, 10.828, 5.228], [8.476, 3.607, 13.894], [7.891, 0.62, 4.438], [8.546, 0.896, 12.878], [7.689, 10.35, 9.189], [8.666, 11.662, 5.895], [6.398, 14.053, 8.549], [15.021, 2.531, 8.273], [8.993, 9.831, 2.166], [12.806, 3.405, 13.694], [14.972, 9.665, 11.379], [4.892, 7.678, 0.922], [13.22, 9.828, 15.214], [9.41, 10.528, 12.625], [7.704, 1.617, 8.555], [3.816, 14.356, 4.141], [3.695, 6.823, 4.699], [7.826, 7.385, 6.108], [0.07, 0.035, 1.682], [6.259, 1.701, 1.03], [6.806, 10.532, 0.342]]}}, "run_times": ["melt and quench on a learned NEP in LAMMPS, and an anneal on PET-MAD-S 1.6, 6 runs (100 atoms): 867 to 1,264 s each on 4 vCPUs (AMD EPYC).", "r²SCAN+rVV10 relaxation in VASP, 6 runs (100 atoms): 608 to 2,380 s each on 16 vCPUs (AMD EPYC, Intel Xeon).", "r²SCAN response to a field in VASP, with no result, 3 runs: 8,285 to 10,325 s each on 16 vCPUs (AMD EPYC).", "r²SCAN+rVV10 elastic constants in VASP, 6 runs (100 atoms): 800 to 1,812 s each on 16 vCPUs (AMD EPYC, Intel Xeon).", "HSE06 levels in VASP, 4 runs (100 atoms): 182 to 348 s each on 16 vCPUs (AMD EPYC).", "r²SCAN optical spectrum in VASP, 4 runs (100 atoms): 598 to 1,508 s each on 16 vCPUs (AMD EPYC).", "r²SCAN response to a field in VASP (100 atoms): 2,819 s on 16 vCPUs (AMD EPYC).", "r²SCAN+rVV10 force constants in VASP (100 atoms): 935 s on 16 vCPUs (Intel Xeon)."]}